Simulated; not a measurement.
{"formula": "Cr2Ti3Nb(PO4)6", "space_group": "P1", "property": "band gap and magnetic moments under pressure", "method": {"name": "r²SCAN+U (U = 1 eV on Cr and 1.4 eV on Ti), from cells of slightly less and more volume with the shape and atoms relaxed, at 0 K", "program": "dft", "known_error": "In our tests of r²SCAN on nine mostly stiff crystals without moments, the gap's dE/d ln V was on average 1.0 eV from the measured one and its dE/dP 7 meV per GPa, though a soft crystal's error per GPa can be many times that, and those tests say nothing of a magnet's slopes."}, "notes": ["The remaining notes are on the crystal's structure and ground state.", "In our tests on oxides, the gap in r²SCAN with a U missed measured ones by 0.5 eV on average, and was about as often too wide as too narrow.", "r²SCAN+U can choose the wrong magnetic order, or give one to a crystal that really has none.", "With a U, an order of the d orbitals can distort a crystal far more than it really does."], "caution": "The crystal's structure or ground state is in some doubt; see the notes after the results.", "structure": {"cell": {"a": 8.477, "b": 8.494, "c": 8.724, "alpha": 118.39, "beta": 91.78, "gamma": 118.54}, "sites": [["Cr", "1a", 0, 0, 0], ["Cr", "1a", 0.4984, 0.0053, 0.509], ["Ti", "1a", 0.1442, 0.7123, 0.8586], ["Ti", "1a", 0.3556, 0.2862, 0.6426], ["Ti", "1a", 0.8619, 0.2856, 0.1423], ["Nb", "1a", 0.646, 0.7093, 0.3548], ["P", "1a", 0.0518, 0.7917, 0.2478], ["P", "1a", 0.2551, 0.5136, 0.4646], ["P", "1a", 0.4501, 0.2036, 0.961], ["P", "1a", 0.5522, 0.7884, 0.0328], ["P", "1a", 0.7532, 0.4785, 0.5363], ["P", "1a", 0.956, 0.2035, 0.7486], ["O", "1a", 0.0083, 0.5714, 0.1792], ["O", "1a", 0.0518, 0.8313, 0.0933], ["O", "1a", 0.0988, 0.3441, 0.2753], ["O", "1a", 0.1056, 0.1733, 0.6762], ["O", "1a", 0.2026, 0.6363, 0.6206], ["O", "1a", 0.2422, 0.9646, 0.4089], ["O", "1a", 0.2558, 0.0399, 0.9535], ["O", "1a", 0.3311, 0.401, 0.5011], ["O", "1a", 0.3943, 0.8203, 0.0081], ["O", "1a", 0.4168, 0.6912, 0.4395], ["O", "1a", 0.4338, 0.1821, 0.777], ["O", "1a", 0.5026, 0.4307, 0.1236], ["O", "1a", 0.5093, 0.5723, 0.883], ["O", "1a", 0.5784, 0.8166, 0.2248], ["O", "1a", 0.5911, 0.3071, 0.5561], ["O", "1a", 0.6077, 0.1793, 0.0034], ["O", "1a", 0.6831, 0.5949, 0.486], ["O", "1a", 0.7483, 0.9655, 0.0531], ["O", "1a", 0.7562, 0.0226, 0.5861], ["O", "1a", 0.8125, 0.367, 0.3814], ["O", "1a", 0.8896, 0.807, 0.3205], ["O", "1a", 0.9093, 0.6606, 0.7232], ["O", "1a", 0.9428, 0.1655, 0.9059], ["O", "1a", 0.9866, 0.4167, 0.8071]], "relaxed_in": "r²SCAN+U (U = 1 eV on Cr and 1.4 eV on Ti)", "starting_structure": "a calculated one from the Materials Project"}, "values": {"gap_slope_with_pressure_meV_per_GPa": -18.9, "gap_slope_with_log_volume_eV": 2.38, "least_direct_gap_slope_with_log_volume_eV": 2.44, "log_moment_slope_with_log_volume": 0.24, "hydrostatic_bulk_modulus_GPa": 126}, "ground_state": {"method": "r²SCAN+U", "program": "dft", "energy_above_hull_meV_per_atom": 46, "band_gap_eV": 0.66, "magnetic_order": "antiferromagnetic", "kind_of_order_is_decided_in_this_method": false}, "notes_on_the_results": {"notes": ["With 2% less and more volume (steps of 0.02 in ln V), and the shape and atoms relaxed, in the same magnetic order, the pressure changes by +2.64 and −2.40 GPa, which is a bulk modulus of 126 GPa. Each 1% of volume changes a by 0.35%, b by 0.37% and c by 0.26%, and the angles too.", "The r²SCAN+U gap changes by −46 meV when squeezed and by +49 meV when stretched, so dE/d ln V is 2.38 eV and dE/dP is −18.9 meV per GPa.", "The least direct gap changes by −47 meV when squeezed and by +50 meV when stretched, so its dE/d ln V is 2.44 eV and its dE/dP is −19.3 meV per GPa.", "The integral of the spin density's size, which is 0.31 μB per atom, changes by −0.50% when squeezed and by +0.46% when stretched, so d ln m/d ln V is 0.24.", "The remaining notes are on the crystal's structure and ground state.", "The crystal's relaxation began in space group R3 with 36 atoms in the primitive cell, and didn't keep that symmetry.", "The magnetic order is undecided, since the lowest states are too close to rank with confidence.", "The gap depends on the order: in r²SCAN+U and on the same k-points, another state, with a net moment of 1.0 μB per formula unit, has a gap that is 0.06 eV wider."]}, "run_times": {"this_property": ["r²SCAN+U relaxation in a fixed cell, 11 runs (72 atoms, 60 k-points, spin-polarised): from 8.8 min (3 steps) to 30 min (7 steps) on 16 vCPUs (Intel Xeon), summing to 3.1 h.", "r²SCAN+U single point with band energies, 3 runs (72 atoms, 60 k-points, bands at 47 k-points, spin-polarised): 5.8 to 7.8 min each on 16 vCPUs (Intel Xeon), summing to 20 min.", "Together these used 55 vCPU-hours."]}}